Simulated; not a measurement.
{"formula": "MnCr3(PO4)6", "space_group": "P1", "property": "effective masses", "method": {"name": "r²SCAN+U without spin–orbit coupling or phonons, as the bare bands' conductivity masses, averaged over each edge's carriers at 300 K", "program": "The DFT code and BoltzTraP2 26.3.1"}, "notes": ["A carrier's mass is the harmonic mean over directions.", "The distance to the next band is the least at one k-point, among the states within 0.1 eV of the edge.", "A density-of-states mass is that of one band with both spins which would hold as many carriers.", "The moments are held in their order, which a real crystal may have lost at 300 K. Another order, even of nearly the same energy, can halve or double a heavy mass.", "These masses can depend strongly on the U, and with the same U two codes differed by a quarter in one of our tests. Real carriers in such a crystal may hop as small polarons, which are left out.", "Coordinates of k are in the reciprocal axes of the conventional cell.", "The remaining notes are on the crystal's structure and ground state.", "In our tests on oxides, the gap in r²SCAN with a U missed measured ones by 0.5 eV on average, and was about as often too wide as too narrow.", "r²SCAN+U can choose the wrong magnetic order, or give one to a crystal that really has none.", "With a U, an order of the d orbitals can distort a crystal far more than it really does."], "caution": "Some of these results are doubtful; see the notes after them.", "values": {"electron_mass_mₑ": 5.3, "electron_masses_by_direction_mₑ": {"at 12° from [1−1−1]": 3.1, "at 7° from [01−1]": 8.0, "at 11° from [111]": 8.7}, "electron_density_of_states_mass_mₑ": 6.1, "effective_density_of_conduction_states_at_300_K_per_cm3": 3.8e+20, "conduction_bottom_at": "near k = (0.29, −0.24, 0.14)", "distance_to_the_next_conduction_band_of_its_spin_eV": 0.01, "distance_to_the_conduction_bottom_of_the_other_spin_eV": 1.85, "hole_mass_mₑ": 8.5, "hole_masses_by_direction_mₑ": {"at 23° from [01−1]": 4.9, "at 12° from the normal to the ab plane": 10, "at 4° from a": 19}, "hole_density_of_states_mass_mₑ": 5.5, "effective_density_of_valence_states_at_300_K_per_cm3": 3.3e+20, "valence_top_at": "near k = (0.21, 0.16, −0.59)", "distance_to_the_next_valence_band_of_its_spin_eV": 0.01, "distance_to_the_valence_top_of_the_other_spin_eV": 0.37}, "structure": {"cell": {"a": 8.146, "b": 8.161, "c": 8.529, "alpha": 118.24, "beta": 90.29, "gamma": 119.82}, "sites": [["Mn", "1a", 0, 0, 0], ["Cr", "1a", 0.2133, 0.4328, 0.6466], ["Cr", "1a", 0.4924, 0.9855, 0.4815], ["Cr", "1a", 0.7077, 0.4198, 0.1285], ["P", "1a", 0.105, 0.4874, 0.306], ["P", "1a", 0.3211, 0.2076, 0.8128], ["P", "1a", 0.3801, 0.2056, 0.3112], ["P", "1a", 0.6044, 0.9268, 0.8165], ["P", "1a", 0.82, 0.9284, 0.3096], ["P", "1a", 0.8859, 0.4938, 0.8172], ["O", "1a", 0.0919, 0.5456, 0.7903], ["O", "1a", 0.1298, 0.3134, 0.1479], ["O", "1a", 0.1634, 0.5175, 0.4926], ["O", "1a", 0.1742, 0.0368, 0.8545], ["O", "1a", 0.1802, 0.0166, 0.1541], ["O", "1a", 0.245, 0.3375, 0.7961], ["O", "1a", 0.2507, 0.7111, 0.3258], ["O", "1a", 0.3452, 0.076, 0.625], ["O", "1a", 0.3487, 0.3335, 0.4964], ["O", "1a", 0.4584, 0.7028, 0.7982], ["O", "1a", 0.4613, 0.0825, 0.3359], ["O", "1a", 0.5283, 0.3888, 0.9639], ["O", "1a", 0.5308, 0.3776, 0.2732], ["O", "1a", 0.5421, 0.8995, 0.6291], ["O", "1a", 0.5789, 0.1007, 0.9711], ["O", "1a", 0.6123, 0.8701, 0.3248], ["O", "1a", 0.7291, 0.2756, 0.6353], ["O", "1a", 0.8147, 0.9829, 0.8449], ["O", "1a", 0.8318, 0.9621, 0.1467], ["O", "1a", 0.8346, 0.7364, 0.2773], ["O", "1a", 0.8682, 0.6812, 0.8431], ["O", "1a", 0.8827, 0.4647, 0.9804], ["O", "1a", 0.8918, 0.4261, 0.2678], ["O", "1a", 0.9768, 0.1424, 0.4951]], "relaxed_in": "r²SCAN+U (U = 1.7 eV on Mn and 1 eV on Cr)", "starting_structure": "a calculated one from the Materials Project"}, "ground_state": {"method": "r²SCAN+U", "program": "dft", "energy_above_hull_meV_per_atom": 73, "magnetic_order": "ferromagnetic"}, "notes_on_the_results": {"notes": ["HSE06 puts the conduction bottom near k = (0.21, −0.61, 0.24), so the electrons' masses may differ from these.", "HSE06 puts the valence top near k = (0.21, −0.61, 0.24), so the holes' masses may differ from these.", "The gap of these bands, 0.16 eV, is well under HSE06's, 1.12, but HSE06 can overstate the gaps of such compounds, so either may be the nearer.", "The real crystal may be a metal, without these band edges.", "A check of the slopes at some points suggests that the interpolation makes the holes about 8% too heavy.", "The remaining notes are on the crystal's structure and ground state.", "The crystal's relaxation began in space group R3 with 34 atoms in the primitive cell, and didn't keep that symmetry."], "on_the_method": {"known_error": "We have no test on magnets or on bands as narrow as its electrons' and holes', whose masses depend strongly on the functional and the U, and whose real carriers often hop as small polarons."}}, "run_times": {"this_property": ["r²SCAN+U single point with band energies, 6 runs (34 atoms, 120 k-points, spin-polarised): from 54 s (bands at 2 k-points) to 4.2 min (bands at 320 k-points) on 16 vCPUs (AMD EPYC), summing to 19 min.", "BoltzTraP2, band interpolation and Boltzmann transport (34 atoms, 13 bands, 581 irreducible k-points): 9 s on 4 vCPUs (Intel Xeon).", "Together these used 5.1 vCPU-hours."]}}